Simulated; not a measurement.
{"material": "amorphous SiO₂/largely crystalline HfO₂ with an oxide layer of 75% Sm and 25% Ga", "family": "dipole layers between amorphous silica and largely crystalline hafnia", "design": {"dopant": "Sm", "codopant": "Ga", "share": 25}, "added_cations_1e14_per_cm2": {"Ga": 1.81, "Sm": 5.44}, "method": "Learned potentials made this structure. NEP89 quenched the two films, and PET-MAD relaxed them, and then, with every mass set to 25 u, melted the middle of the stack at 5000 K, held it at 3200 K for 4.5 ps, cooled it to 1400 K in 9 ps and then to 100 K, and relaxed it. r²SCAN in our DFT code at 500 eV (PAW, Γ point, dipole correction) then relaxed it for up to 12 steps, towards 0.12 eV/Å. Atoms tagged 0 stayed where the potentials put them, and those tagged 2 moved as one body. The undoped stacks' and crystalline oxides' values were calculated beforehand in our DFT code, with the same PAW files. A threshold shift is the vacuum step of a blank, which is the same stack with a layer of HfO₂, less this stack's. The learned potential is poor for open 4f shells, so it melted Y in place of Sm, and only the DFT relaxation tells the two apart. There Sm is trivalent, with its 4f electrons held in the core, so their levels are left out of the gap.", "check_against_measurements": "This method missed its check: for six elements, differences between mean shifts were 0.32 V off, where 0.25 was allowed and predicting no change gives 0.44. That supports a large change's direction, and not its size. The other quantities are unchecked. No measured shift was compared for Ga. No measured shift was compared for Sm.", "limits": "There is no silicon channel, gate metal or fixed charge, and the layer was put at the interface by hand. The potentials have no explicit long-range electrostatics. PET-MAD's energies favour large dipoles more than r²SCAN's do, so it probably exaggerates differences between layers. The slab's free faces can set its gap. The melt's height is fixed by an assumed volume for each oxide, which the added thickness mostly repeats.", "note": "This is one small glass. Its step scatters from glass to glass by 0.6 to 1.2 V, depending on the layer, so only the mean of many is a prediction. A state's shares are as our DFT code divides it among the atoms, and another division would give other shares.", "caution": "Some of these results are doubtful; see the notes after them.", "zero_of_the_shifts": "The blank only adds HfO₂ to HfO₂, which should shift nothing, yet its vacuum step lies 0.26 ± 0.05 V from that of the stack with no layer, for an unknown cause. So the zero of these shifts is unsure by about that much, and those from the blank were mostly more negative than the measured ones.", "threshold_shift_of_all_cells_V": {"mean": -0.354, "standard_error": 0.072, "cells": 126, "mean_from_the_stack_with_no_layer": -0.102}, "r2SCAN": {"vacuum_step_hafnia_less_silica_eV": -1.874, "slab_gap_eV": 3.944, "highest_filled_state_shares": {"O": 0.94, "Si": 0.03, "Hf": 0.0, "Ga": 0.0, "Sm": 0.03}, "lowest_empty_state_shares": {"O": 0.39, "Si": 0.0, "Hf": 0.61, "Ga": 0.0, "Sm": 0.0}, "threshold_shift_V": 0.083, "largest_force_left_eV_per_angstrom": 0.14, "dopants": {"Ga": {"effective_coordination_number": 4.26, "oxygen_bond_angstrom": 1.872, "share_of_its_oxygens_on_Si": 0.43, "share_of_its_oxygens_on_Hf": 0.57}, "Sm": {"effective_coordination_number": 4.77, "oxygen_bond_angstrom": 2.292, "share_of_its_oxygens_on_Si": 0.35, "share_of_its_oxygens_on_Hf": 0.62}}, "Si_O_Si_bridges": 41, "oxygens_on_one_Si": 14, "O_O_bonds": 0}, "structure_from_the_learned_potentials": {"cell_angstrom": [10.5, 10.5, 29.0], "elements": "O O Si O Si O Si O O O O Si O Si O O Si O O O O O O Si O O O O Si O O O Si Si Si O O Si O O Si O Si O O Si Si O O Si O Si Si O Si Si O O O O O O O O O O O Si O O Si Si Hf O O Hf O Hf Hf O O O O O O Hf O Hf O O O O O Hf Hf O Hf Hf O O Hf Hf O O Hf Hf Hf O O Hf O Hf O O O O O O Hf Hf O O O Hf O Hf O O O O O O O O O O O O Hf O O O Hf Hf O O O Ga Sm Ga O Sm O Sm O O Sm O Sm O Sm O O O", "tags": "11100011000100101010111111001111011110100100110001010000101110011011010122222211221222221121222212211121121121211122221212121121112111112112112111111111111111111111", "positions_angstrom": [[3.095, 2.819, 9.596], [4.849, 5.126, 16.374], [0.323, 6.187, 10.639], [10.055, 2.446, 8.884], [4.059, 4.326, 5.934], [10.076, 6.903, 7.726], [2.739, 4.996, 11.796], [8.533, 9.391, 12.273], [9.13, 8.247, 5.847], [6.52, 6.773, 7.689], [8.006, 0.011, 5.779], [5.087, 9.53, 10.548], [5.602, 4.932, 5.868], [1.937, 6.441, 5.626], [1.067, 7.283, 9.687], [5.473, 0.71, 6.517], [7.905, 2.055, 15.136], [7.048, 4.171, 7.921], [6.451, 2.721, 15.342], [9.766, 10.467, 7.632], [8.996, 0.321, 10.091], [5.411, 8.196, 9.627], [4.373, 0.264, 9.766], [3.103, 1.203, 9.402], [5.301, 3.966, 9.623], [10.031, 2.851, 11.603], [3.003, 5.303, 5.088], [2.064, 6.485, 7.252], [8.053, 9.66, 10.741], [8.025, 0.575, 15.705], [3.196, 5.253, 10.196], [6.505, 4.055, 18.439], [3.913, 1.186, 6.361], [8.032, 6.078, 11.65], [6.854, 4.291, 9.521], [6.546, 10.192, 10.89], [3.562, 5.618, 13.033], [9.46, 9.825, 6.142], [7.986, 3.31, 10.141], [7.665, 1.368, 7.974], [1.809, 9.397, 5.884], [8.026, 8.282, 9.799], [6.841, 5.403, 6.866], [6.835, 9.361, 7.893], [7.292, 7.105, 12.633], [9.613, 3.412, 10.091], [6.793, 7.977, 8.748], [0.389, 10.054, 5.358], [3.007, 0.001, 5.651], [2.81, 1.081, 15.391], [3.948, 2.685, 5.642], [3.765, 4.185, 9.094], [1.074, 7.456, 8.087], [0.328, 6.162, 5.321], [9.141, 1.09, 8.648], [9.542, 6.713, 6.199], [10.388, 4.007, 13.887], [3.537, 4.511, 7.415], [1.881, 0.728, 10.327], [8.649, 5.656, 16.258], [10.312, 4.835, 9.836], [3.166, 1.264, 7.806], [1.465, 8.93, 7.446], [2.478, 3.437, 12.131], [4.316, 9.164, 11.894], [2.218, 7.992, 5.122], [7.176, 5.709, 10.296], [7.918, 8.413, 13.441], [8.254, 5.712, 6.086], [8.372, 2.256, 13.566], [6.946, 0.243, 7.023], [9.214, 3.485, 12.931], [9.829, 8.84, 23.474], [2.825, 2.343, 21.906], [8.074, 4.747, 23.901], [8.078, 0.933, 22.386], [9.823, 2.345, 21.903], [4.576, 0.933, 22.389], [2.922, 2.587, 19.779], [8.023, 1.591, 20.11], [2.826, 7.591, 21.889], [1.077, 9.985, 23.906], [8.066, 6.431, 20.155], [8.08, 9.989, 23.907], [9.827, 5.063, 22.086], [6.328, 8.842, 23.478], [6.326, 10.318, 22.097], [1.079, 6.178, 22.369], [4.622, 3.777, 20.214], [9.309, 4.037, 18.857], [4.574, 9.988, 23.912], [1.092, 6.489, 20.256], [9.832, 7.591, 21.886], [2.828, 3.596, 23.487], [6.326, 3.599, 23.482], [8.075, 2.303, 23.858], [1.163, 10.37, 18.463], [9.825, 3.597, 23.485], [9.828, 10.317, 22.091], [2.768, 9.143, 18.132], [4.397, 10.414, 18.321], [6.176, 2.473, 19.755], [4.578, 2.301, 23.862], [2.739, 1.199, 18.338], [6.311, 8.012, 19.747], [1.077, 0.932, 22.385], [9.942, 2.433, 19.829], [10.015, 1.255, 18.125], [1.077, 7.542, 23.845], [9.824, 7.846, 19.824], [1.077, 4.741, 23.903], [8.09, 5.442, 18.269], [1.2, 3.601, 19.831], [4.611, 1.146, 20.201], [6.327, 5.064, 22.081], [8.08, 7.549, 23.84], [6.322, 2.344, 21.902], [2.829, 5.061, 22.089], [2.814, 7.81, 19.756], [8.078, 6.182, 22.367], [2.987, 6.398, 18.287], [4.578, 4.745, 23.903], [9.049, 2.911, 15.966], [2.827, 8.84, 23.477], [0.998, 8.99, 19.939], [4.659, 5.23, 18.696], [1.073, 2.298, 23.859], [4.611, 6.528, 20.276], [4.062, 7.722, 15.187], [3.331, 2.639, 15.415], [6.329, 7.594, 21.888], [0.831, 6.235, 15.768], [1.037, 1.095, 20.246], [10.265, 9.159, 17.507], [8.128, 9.011, 19.676], [0.841, 3.785, 16.681], [4.58, 7.548, 23.84], [5.641, 1.629, 17.931], [4.918, 3.068, 16.513], [2.827, 10.316, 22.093], [5.982, 9.234, 17.855], [4.02, 0.197, 16.067], [4.577, 6.18, 22.368], [9.773, 7.585, 16.216], [3.44, 3.707, 18.06], [4.549, 9.025, 19.937], [6.593, 8.844, 14.313], [10.115, 4.68, 15.56], [3.047, 5.851, 15.058], [0.105, 2.133, 16.583], [8.243, 4.68, 12.461], [1.127, 5.184, 18.36], [2.682, 0.563, 13.843], [6.016, 7.494, 16.172], [1.322, 0.849, 16.099], [1.306, 5.803, 11.83], [8.103, 10.146, 17.62], [7.978, 8.14, 16.808], [1.554, 1.64, 12.168], [6.232, 6.606, 18.243], [4.445, 9.448, 13.954], [9.473, 6.729, 11.323], [9.889, 6.631, 18.228], [9.182, 8.036, 14.38]]}, "structure_after_r2SCAN": {"cell_angstrom": [10.5, 10.5, 29.0], "elements": "O O Si O Si O Si O O O O Si O Si O O Si O O O O O O Si O O O O Si O O O Si Si Si O O Si O O Si O Si O O Si Si O O Si O Si Si O Si Si O O O O O O O O O O O Si O O Si Si Hf O O Hf O Hf Hf O O O O O O Hf O Hf O O O O O Hf Hf O Hf Hf O O Hf Hf O O Hf Hf Hf O O Hf O Hf O O O O O O Hf Hf O O O Hf O Hf O O O O O O O O O O O O Hf O O O Hf Hf O O O Ga Sm Ga O Sm O Sm O O Sm O Sm O Sm O O O", "tags": "11100011000100101010111111001111011110100100110001010000101110011011010122222211221222221121222212211121121121211122221212121121112111112112112111111111111111111111", "positions_angstrom": [[3.271, 2.773, 9.628], [5.133, 4.987, 16.348], [0.36, 6.2, 10.629], [10.055, 2.446, 8.884], [4.059, 4.326, 5.934], [10.076, 6.903, 7.726], [2.749, 4.984, 11.751], [8.675, 9.396, 12.21], [9.13, 8.247, 5.847], [6.52, 6.773, 7.689], [8.006, 0.011, 5.779], [5.115, 9.507, 10.571], [5.602, 4.932, 5.868], [1.937, 6.441, 5.626], [1.09, 7.307, 9.687], [5.473, 0.71, 6.517], [8.04, 2.066, 15.061], [7.048, 4.171, 7.921], [6.548, 2.646, 15.268], [9.766, 10.467, 7.632], [8.999, 0.348, 10.091], [5.437, 8.172, 9.658], [4.45, 0.226, 9.731], [3.184, 1.173, 9.393], [5.316, 4.134, 9.654], [10.07, 2.925, 11.555], [3.003, 5.303, 5.088], [2.064, 6.485, 7.252], [8.088, 9.66, 10.716], [8.285, 0.588, 15.571], [3.103, 5.23, 10.134], [6.778, 4.152, 18.552], [3.913, 1.186, 6.361], [8.083, 6.111, 11.639], [6.876, 4.356, 9.52], [6.578, 10.149, 10.953], [3.652, 5.61, 12.927], [9.46, 9.825, 6.142], [8.002, 3.364, 10.131], [7.665, 1.368, 7.974], [1.809, 9.397, 5.884], [8.052, 8.297, 9.774], [6.841, 5.403, 6.866], [6.835, 9.361, 7.893], [7.376, 7.123, 12.674], [9.627, 3.456, 10.051], [6.793, 7.977, 8.748], [0.389, 10.054, 5.358], [3.007, 0.001, 5.651], [2.941, 1.244, 15.352], [3.948, 2.685, 5.642], [3.783, 4.19, 9.082], [1.074, 7.456, 8.087], [0.328, 6.162, 5.321], [9.141, 1.09, 8.648], [9.542, 6.713, 6.199], [10.435, 4.101, 13.833], [3.537, 4.511, 7.415], [1.937, 0.693, 10.27], [8.695, 5.721, 16.224], [10.335, 4.873, 9.794], [3.166, 1.264, 7.806], [1.465, 8.93, 7.446], [2.499, 3.434, 12.116], [4.322, 9.181, 11.911], [2.218, 7.992, 5.122], [7.24, 5.772, 10.277], [8.075, 8.459, 13.394], [8.254, 5.712, 6.086], [8.481, 2.29, 13.497], [6.946, 0.243, 7.023], [9.277, 3.549, 12.882], [10.037, 8.942, 23.462], [3.033, 2.445, 21.893], [8.282, 4.849, 23.888], [8.286, 1.035, 22.373], [10.031, 2.447, 21.89], [4.784, 1.035, 22.376], [3.119, 2.678, 19.773], [8.24, 1.673, 20.106], [3.034, 7.692, 21.876], [1.285, 10.087, 23.894], [8.271, 6.484, 20.153], [8.288, 10.091, 23.894], [10.035, 5.165, 22.074], [6.536, 8.944, 23.466], [6.534, 10.419, 22.084], [1.287, 6.28, 22.356], [4.81, 3.852, 20.171], [9.562, 4.125, 18.805], [4.782, 10.09, 23.899], [1.299, 6.583, 20.241], [10.04, 7.693, 21.874], [3.036, 3.698, 23.474], [6.534, 3.701, 23.47], [8.283, 2.405, 23.846], [1.374, 10.474, 18.395], [10.033, 3.699, 23.472], [10.036, 10.419, 22.078], [2.992, 9.244, 18.096], [4.608, 10.49, 18.415], [6.396, 2.563, 19.764], [4.786, 2.403, 23.85], [2.951, 1.294, 18.342], [6.493, 8.087, 19.695], [1.285, 1.034, 22.372], [10.162, 2.524, 19.818], [10.227, 1.377, 18.106], [1.285, 7.644, 23.832], [10.033, 7.921, 19.833], [1.285, 4.843, 23.89], [8.293, 5.527, 18.304], [1.405, 3.679, 19.848], [4.814, 1.232, 20.208], [6.535, 5.166, 22.068], [8.288, 7.65, 23.828], [6.53, 2.446, 21.889], [3.037, 5.163, 22.076], [3.012, 7.885, 19.718], [8.286, 6.284, 22.354], [3.235, 6.497, 18.242], [4.786, 4.847, 23.89], [9.12, 2.976, 15.925], [3.035, 8.941, 23.464], [1.185, 9.077, 19.852], [4.885, 5.289, 18.635], [1.281, 2.4, 23.847], [4.848, 6.59, 20.235], [4.378, 7.525, 15.146], [3.401, 2.825, 15.305], [6.537, 7.696, 21.876], [0.909, 6.301, 15.749], [1.231, 1.173, 20.227], [10.495, 9.305, 17.367], [8.368, 9.045, 19.704], [0.967, 3.842, 16.524], [4.788, 7.65, 23.828], [5.884, 1.701, 17.956], [5.03, 2.939, 16.472], [3.035, 10.418, 22.08], [6.24, 9.415, 18.095], [4.232, 0.526, 16.088], [4.785, 6.282, 22.355], [9.927, 7.73, 16.216], [3.587, 3.791, 18.026], [4.693, 9.091, 19.998], [6.784, 8.92, 14.267], [10.187, 4.777, 15.504], [3.161, 5.666, 15.023], [0.195, 2.21, 16.512], [8.256, 4.713, 12.454], [1.332, 5.245, 18.273], [2.803, 0.605, 13.869], [6.493, 7.022, 15.776], [1.499, 0.97, 16.113], [1.32, 5.794, 11.835], [8.258, 10.311, 17.632], [8.119, 8.235, 16.775], [1.548, 1.577, 12.161], [6.435, 6.687, 18.14], [4.583, 9.428, 14.027], [9.522, 6.758, 11.323], [10.051, 6.761, 18.179], [9.309, 8.018, 14.333]]}, "notes_on_the_results": {"known_limit": "Where our DFT code holds a lanthanide's 4f shell in the core, it uses pslibrary's PAW files with an added f projector. That projector was set by agreement with VASP, so a repeat in VASP isn't wholly independent. "}, "run_times": ["melt and quench of 2 cells with the learned potential PET-MAD, 64 runs (164 atoms): 3,313 to 5,301 s each on 4 vCPUs (AMD EPYC, Intel Xeon).", "r²SCAN relaxation in our DFT code, 128 runs (164 atoms): 157 to 1,051 s each on 16 vCPUs (AMD EPYC, Intel Xeon).", "HSE06 single point in our DFT code, 4 runs (164 atoms): 526 to 1,251 s each on 16 vCPUs (AMD EPYC, Intel Xeon)."]}